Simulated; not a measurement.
{"formula": "MgGa2O4", "space_group": "Fd-3m", "property": "elastic stiffness", "method": {"name": "r²SCAN, from the stresses under strains of about 1% with the atoms relaxed, at 0 K", "program": "dft", "known_error": "In our tests of r²SCAN on semiconductors and insulators without moments, the bulk modulus was typically 6% from the measured one (167 crystals), and the shear modulus 4%, mostly too high (57)."}, "notes": ["The constants are the independent ones, in Voigt's notation.", "The first three moduli are a polycrystal's, as Hill's means of Reuss's and Voigt's bounds, and they give the sound speeds and the Debye temperature. The hydrostatic bulk modulus is a single crystal's, in the limit of zero pressure. The minimum conductivity is Cahill's estimate of what vibrations alone would carry in the same solid fully disordered, at high temperature, and isn't the crystal's.", "An elastically stable crystal can still have unstable vibrations.", "The remaining notes are on the crystal's structure and ground state.", "The gap in r²SCAN is typically 20 to 30% too narrow, by our tests."], "caution": "The crystal's structure or ground state is in some doubt; see the notes after the results.", "values": {"bulk_modulus_GPa": 186, "shear_modulus_GPa": 85.3, "young_modulus_GPa": 222, "poisson_ratio": 0.3, "elastically_stable": true, "elastic_constants_GPa": {"C11": 253, "C12": 153, "C44": 122}, "density_g_per_cm3": 5.22, "hydrostatic_bulk_modulus_GPa": 186, "bulk_modulus_bounds_GPa": [186, 186], "shear_modulus_bounds_GPa": [77.4, 93.2], "universal_anisotropy_index": 1.0, "bulk_over_shear_modulus": 2.18, "young_moduli_along_x_y_z_GPa": [138, 138, 138], "linear_compressibilities_along_x_y_z_per_TPa": [1.79, 1.79, 1.79], "longitudinal_sound_speed_km_per_s": 7.58, "transverse_sound_speed_km_per_s": 4.04, "mean_sound_speed_km_per_s": 4.52, "debye_temperature_K": 617, "minimum_lattice_thermal_conductivity_W_per_m_K": 1.8}, "measured": ["Measured: C11 280.18 GPa (spinel, single crystal, 295 K, resonant ultrasound spectroscopy).", "Measured: C11 280.2 GPa (spinel, single crystal, 295 K, resonant ultrasound spectroscopy).", "Measured: C12 148.02 GPa (spinel, single crystal, 295 K, resonant ultrasound spectroscopy).", "Measured: C12 148 GPa (spinel, single crystal, 295 K, resonant ultrasound spectroscopy).", "Measured: C44 129.87 GPa (spinel, single crystal, 295 K, resonant ultrasound spectroscopy).", "Measured: C44 129.9 GPa (spinel, single crystal, 295 K, resonant ultrasound spectroscopy).", "Measured: bulk modulus 192 GPa (spinel, single crystal, 298 K, calculated from measured stiffnesses).", "Measured: bulk modulus 192 GPa (spinel, single crystal, 298 K, derived from measured elastic stiffnesses).", "Measured: bulk modulus 192 GPa (spinel, derived from measured elastic constants).", "Measured: density 5.317 g/cm³ (spinel, single crystal, X-ray density)."], "structure": {"origin_choice": 2, "cell": {"a": 8.339}, "sites": [["Mg", "8a", 0.125, 0.125, 0.125], ["Ga", "16d", 0.5, 0.5, 0.5], ["O", "32e", 0.2613, 0.2613, 0.2613]], "relaxed_in": "r²SCAN", "starting_structure": "a calculated one from the Open Quantum Materials Database"}, "ground_state": {"method": "r²SCAN", "program": "dft", "energy_above_hull_meV_per_atom": 20, "magnetic_order": "none"}, "notes_on_the_results": {"notes": ["The remaining notes are on the crystal's structure and ground state.", "The crystal lies 20 meV per atom above another structure of this formula, one from OQMD in space group P4_122."]}, "run_times": {"this_property": ["r²SCAN relaxation in a fixed cell for the elastic constants, 2 runs (14 atoms, 5×5×5 k-mesh, 4 steps): 8 to 9 s each on 16 vCPUs (AMD EPYC)."]}}